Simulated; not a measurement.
{"formula": "Na4Pt3TiO8", "space_group": "C2/m", "property": "point defect", "of": {"defect": "Ti vacancy"}, "method": {"name": "r²SCAN supercell at one k-point, searched from several starting structures in PBEsol, corrected for its size, and set against HSE06's band edges", "program": "VASP 6.6.1, with our DFT code for the band edges and the permittivity, and pydefect 0.10.1 for the correction"}, "notes": ["Charges from +2 to −4 were calculated, in a supercell of 80 atoms whose images lie 10.5 Å apart. There, at one mean-value k-point, away from Γ, VASP relaxed 27 defect structures with PBEsol, and then, with r²SCAN, the best at each charge that the defect held. A relaxation stops, often at its first step in the second functional, once it is predicted to gain under 4 meV more in the first or 8 meV in the second, and that gain is counted. One that runs out of steps may have up to 50 meV left. The size correction (after Kumagai and Oba) uses a static permittivity of 10 to 25 by axis.", "This method has missed carriers that trap themselves on low-spin Co in its oxides, so it may miss one on Pt here, and a level near a band edge may in truth be deeper."], "caution": "Some of these results are doubtful; see the notes after them.", "structure": {"cell": {"a": 11.899, "b": 5.984, "c": 6.011, "beta": 114.91}, "sites": [["Na", "2a", 0, 0, 0], ["Na", "2b", 0, 0.5, 0], ["Na", "4f", 0.25, 0.25, 0.5], ["Pt", "2c", 0, 0, 0.5], ["Pt", "4e", 0.25, 0.25, 0], ["Ti", "2d", 0, 0.5, 0.5], ["O", "4i", 0.1839, 0, 0.7488], ["O", "4i", 0.3163, 0, 0.2503], ["O", "8j", 0.0395, 0.2603, 0.3245]], "relaxed_in": "r²SCAN", "starting_structure": "a calculated one from the Alexandria database"}, "values": {"host_band_gap_eV": 2.17, "stable_charges": null, "transition_levels": [{"charges": "0/-1", "above_valence_band_eV": null, "below_conduction_band_eV": null}, {"charges": "-1/-2", "above_valence_band_eV": null, "below_conduction_band_eV": null}, {"charges": "-2/-3", "above_valence_band_eV": null, "below_conduction_band_eV": null}, {"charges": "-3/-4", "above_valence_band_eV": 1.84, "below_conduction_band_eV": 0.32}], "formation_energy_with_fermi_level_at_valence_band_top_eV": {"0": null, "-1": null, "-2": null, "-3": 6.18, "-4": 8.02}, "formation_energy_with_fermi_level_in_mid_gap_eV": null, "growth_for_these_energies": {"favours_the_defect": "most", "chemical_potentials_from_elements_at_0_K_eV": {"Ti": -8.09}, "in_equilibrium_with": ["the phases into which the crystal would decompose, in its place", "solid NaPt₃O₄ from the Materials Project", "solid Na₂PtO₃ from the Materials Project", "solid Na₂TiO₃ from Alexandria", "solid Na₈Ti₅O₁₄ from the Materials Project"]}, "opposite_growth": {"chemical_potentials_from_elements_at_0_K_eV": {"Ti": -7.97}, "in_equilibrium_with": ["the phases into which the crystal would decompose, in its place", "elemental Pt", "solid Na₂PtO₃ from the Materials Project", "solid Na₂TiO₃ from Alexandria"], "adds_to_formation_energy_eV": 0.12}, "unpaired_electrons": {"-1": 3, "-2": 0, "-3": 1, "-4": 0}}, "ground_state": {"method": "r²SCAN", "program": "our DFT code", "energy_above_hull_meV_per_atom": 88, "magnetic_order": "none"}, "notes_on_the_results": {"notes": ["Aligned by the mean electrostatic potential, HSE06's valence-band top lies 0.77 eV below r²SCAN's, and its conduction-band bottom 0.41 eV above r²SCAN's, whose gap is 0.99 eV with the supercell's settings. These values leave out spin–orbit coupling, which narrows the ground state's gap by 0.02 eV. Unless it is said below, a deep level stays put while those edges move, so its depth changes by that edge's shift.", "The level (0/−1) isn't given: a further hole may well be held like the one before it, but this method can't show how deeply. It isn't known whether the defect can turn positive. It isn't clear whether one of its orbitals shifts with a band edge from r²SCAN to HSE06, which leaves its formation energy and its level (−1/−3) unsettled.", "At a charge of −1, with three unpaired electrons, one Na atom nearby moves 2.8 Å, into the empty site, and then has 6 O at 2.20 to 2.47 Å. At a charge of −3, with one unpaired electron and 91% of the atoms' spin on two Pt and four O, one Na atom nearby moves 2.8 Å, into the empty site, and then has 6 O at 2.21 to 2.46 Å. At a charge of −4, one Na atom nearby moves 2.8 Å, into the empty site, and then has 6 O at 2.20 to 2.48 Å.", "These energies put the crystal 88 meV per atom above its competing phases of other formulas, so it is taken as level with them, which narrows the chemical potentials' range or fixes them.", "The following capture's numbers are only for information, and aren't settled, since the energy of one of its two charges isn't. At a charge of −3 the defect can capture a hole from the valence-band top, which frees 1.12 eV. The atoms then move, by 0.7 amu^½ Å in mass-weighted distance, and give 0.22 eV to phonons, so the emission peaks at 0.90 eV. Of that relaxation, 0.16 eV is the correction for the cell's size, mostly for the ions' polarisation beyond it. The motion and its forces are only those within the cell. They relax too little within the cell for the phonons' energy to be told from noise, but by a classical estimate the band is 0.25 eV wide at half its height at 300 K. As it came, that energy is 58 meV, for a Huang–Rhys factor of 3.8, which is only for information. The two states' parabolas cross 0.92 eV up, which is the classical barrier to capture without light. Any error in HSE06's gap passes into these energies. This capture is at the level (−2/−3), 1.12 eV above the valence-band top and 1.05 eV below the conduction-band bottom. That isn't among the levels above, since the state at a charge of −2 misses being stable by 0.14 eV where it comes nearest. In that state, one Na atom nearby moves 2.8 Å, into the empty site, and then has 6 O at 2.20 to 2.47 Å.", "These further numbers aren't settled. By r²SCAN's own states, at 0, −1, −2, −3 and −4, (0/−1) lies 1.23 eV inside the valence band. A carrier in a wide orbital is counted from its band edge there, and moves with it from r²SCAN to HSE06. The energy of so spread a hole depends on the cell. At its one k-point, the perfect crystal's highest filled level lies 0.11 eV below the valence-band top.", "The closed shell at a charge of −2 came out unstable beside a stable open one, from whose structure it wasn't started. So a lower form or spin of it may have been missed, and its energy and levels aren't settled. That charge may be the lowest in mid-gap, so the energy there isn't settled. Two or more of the vacancy's holes can bond the anions around it in many ways, and the search began from few of those. In our tests on cations' vacancies a wider one lowered some states by over 1 eV, and changed the stable charges of 25 of 38, mostly by adding a positive one low in the gap. So at the charges that hold that many holes the energy may be too high, and a stable charge or a level may be missing or wrong.", "These numbers aren't settled, and are only for information. The charges that came out stable are 0, −1, −3 and −4. With the Fermi level at the valence-band top, the formation energy came out at 3.59 eV or less at a charge of 0, 3.66 eV at −1 and 5.06 eV at −2. A bound isn't a run's energy, but that of the next charge with a weakly bound carrier added. Counted from the valence-band top, the runs put the level (−1/−3) at 1.26 eV. In mid-gap the formation energy came out at 2.57 eV.", "O₂ is taken as no richer than at 1000 K and 1 bar, and all else is at 0 K. With the Fermi level less than 0.16 eV below the conduction-band bottom its energy is below zero, so it would form until it had pushed the Fermi level back. No growth is in equilibrium with so unstable a crystal. Its own atoms' chemical potentials are on average 0.09 eV higher than those that are used, and one element's may be many times that, which would shift the formation energies, but not the levels.", "The size correction reaches 2.8 eV, so the energy at a charge of −3 and −4 is less sure. The level (−3/−4) lies inside r²SCAN's own conduction band, and would leave the gap if it moved with that edge to HSE06's. The depth of the level (−3/−4) is nearly all the valence-band top's move to HSE06's and the size correction, so it may in truth be shallow. By this method, the last electron at a charge of −4 is bound hardly more deeply, if at all, than one that traps itself in the perfect crystal, which gains perhaps 0.26 eV with its self-interaction avoided. So it may belong or pass to the host, and that charge may not be stable. Each charge's spin was chosen at a k-point that splits degenerate levels, and in PBEsol unless another came close there, so a higher one may be the true one. At a charge of −1, −3 and −4 it has in effect become Na on Ti's site beside a vacancy of Na. No barrier to that change was calculated, so a plain vacancy may persist, with other levels. Only the nearest neighbours are listed, so longer bonds may be left out.", "The remaining notes are on the crystal's structure and ground state.", "In our tests on compounds of Rh, Ir, Pd, Pt or Au with oxygen or a halogen, so narrow a gap in r²SCAN was typically 45 to 65% narrower than HSE06's, which may itself be too wide."], "on_the_method": {"known_error": "This sort of defect wasn't checked systematically, but donors' levels deeper than 0.1 eV were 0.4 eV from measured ones on average, and anion vacancies' 0.6 eV; formation energies were 0.5 eV off for Schottky and Frenkel pairs, nearly all in halides, and a like calculation of neutral oxygen vacancies was 0.8 eV off."}}, "run_times": {"this_property": ["Our DFT code, r²SCAN single point (16 atoms, 48 k-points): 20 s on 4 vCPUs (Intel Xeon).", "Our DFT code, HSE06 single point with band energies (16 atoms, 100 k-points, bands at 1 k-point): 60 s on 16 vCPUs (AMD EPYC).", "Our DFT code, r²SCAN single point with band energies (16 atoms, 5×5×5 k-mesh, bands at 4 k-points): 26 s on 4 vCPUs (Intel Xeon).", "Our DFT code, r²SCAN DFPT Γ-point phonons, permittivity and Born charges with their ground state (16 atoms, 120 k-points, further k-points of its own for the field's response): 77 s on 16 vCPUs (AMD EPYC).", "pydefect, finite-size charge corrections, 28 runs: 2 to 3 s each on 4 vCPUs, summing to 62 s.", "Its runs, timed or not, include those on the perfect crystal, and any on an element, but not those behind its hull of competing phases."]}}